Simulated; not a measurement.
{"formula": "Y2Pt3Ga5", "space_group": "Cmc2_1", "property": "Bader charges", "method": {"name": "r²SCAN, with Bader's analysis of the density", "program": "our DFT code", "known_error": "In our tests on over 100 crystals, our DFT code's and VASP's mean charges of an element differed by 0.01 e in the median, and by about 0.3 e at most, in perchlorates, where our DFT code's match a calculation with all the electrons."}, "notes": ["Sites are numbered by element in the order of the structure's list, and are given only where an element's atoms differ by 0.05 e or more.", "A Bader charge is not an oxidation state: in a salt it's usually smaller, and in an alloy it also counts how the atoms share the space.", "Our own script averages the atoms' charges, and gives any maximum of the density on a bond between two like atoms of a non-metal or metalloid to those atoms.", "Electrons between the atoms, as in an electride, count as an atom's unless the density has a maximum there.", "The values leave out spin–orbit coupling."], "structure": {"cell": {"a": 4.327, "b": 24.654, "c": 6.728}, "sites": [["Y", "4a", 0, 0.0165, 0], ["Y", "4a", 0, 0.3252, 0.0219], ["Pt", "4a", 0, 0.1059, 0.732], ["Pt", "4a", 0, 0.2747, 0.5348], ["Pt", "4a", 0, 0.4472, 0.7838], ["Ga", "4a", 0, 0.1037, 0.3393], ["Ga", "4a", 0, 0.2058, 0.8304], ["Ga", "4a", 0, 0.2083, 0.2335], ["Ga", "4a", 0, 0.3775, 0.4879], ["Ga", "4a", 0, 0.4491, 0.1781]], "relaxed_in": "r²SCAN", "starting_structure": "a calculated one from the Alexandria database"}, "values": {"mean_charges_e": {"Y": 1.74, "Pt": -1.61, "Ga": 0.27}, "charges_of_unlike_sites_e": {"Pt1": -1.6, "Pt2": -1.55, "Pt3": -1.68, "Ga1": 0.12, "Ga2": 0.39, "Ga3": 0.17, "Ga4": 0.48, "Ga5": 0.19}, "mean_basin_volumes_Å3": {"Y": 14.7, "Pt": 24.6, "Ga": 15.3}}, "ground_state": {"method": "r²SCAN", "program": "our DFT code", "energy_above_hull_meV_per_atom": 3, "magnetic_order": "none"}, "run_times": {"this_property": ["Our DFT code, r²SCAN single point with Bader charges (20 atoms, 336 k-points): 87 s on 16 vCPUs (Intel Xeon)."]}}